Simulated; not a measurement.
{"formula": "Cr2ZrO8", "space_group": "P-3m1", "property": "lattice thermal conductivity", "of": {"temperature_K": 300}, "method": {"name": "the phonons' Boltzmann equation by relaxation times, with three-phonon and isotope scattering, and wave-like tunnelling between branches, on forces from r²SCAN+rVV10", "program": "The DFT code and phono3py 4.13, with our own scripts for the force constants", "known_error": "In our tests near 300 K, some in PBEsol, crystals that were too anharmonic for this method or had imaginary modes came out at 0.3 to 4 times the measured value."}, "notes": ["The crystal is taken as perfectly ordered, and any mixing of its elements on one kind of site, as in a solid solution, would usually lower the conductivity, and greatly if their masses differ widely.", "An element's sites are numbered in the order in which the structure lists them.", "Wavevectors q are in the reciprocal axes of the conventional cell.", "The remaining notes are on the crystal's structure and ground state.", "The gap in r²SCAN+rVV10 is typically 20 to 30% too narrow, by our tests."], "caution": "Some of these results are doubtful; see the notes after them.", "structure": {"cell": {"a": 5.708, "c": 5.334}, "sites": [["Cr", "2d", "1/3", "2/3", 0.3172], ["Zr", "1a", 0, 0, 0], ["O", "2d", "1/3", "2/3", 0.6112], ["O", "6i", 0.1739, 0.8261, 0.2183]], "relaxed_in": "r²SCAN+rVV10", "starting_structure": "a guess, made by putting other elements into another crystal's structure, and relaxing or resizing it with learned potentials"}, "values": {"conductivity_W_per_m_K": null}, "ground_state": {"method": "r²SCAN+rVV10", "program": "dft", "energy_above_hull_meV_per_atom": 0, "magnetic_order": "none"}, "notes_on_the_results": {"notes": ["The conductivity isn't settled, since the fitted force constants give imaginary phonons, among them one of 12i cm⁻¹ at q = (1/12, 0, 0) (in the Brillouin zone of P-3m1), with 75% of its kinetic energy on O (63% on O2 and 12% on O1) and 15% on Cr, which may be the fit's error or a real instability.", "With the imaginary modes simply left out, phono3py gives 2.1 W/(m K) at 300 K, as a mean over directions, with principal values from 1.3 to 2.5. That is by relaxation times and tunnelling, and without four-phonon scattering. It may be far off, and counts as no value. In our test in DFT, five real crystals with modes of up to 110i cm⁻¹ came out at 0.3 to 1.9 times their measured conductivities.", "Its harmonic spectrum, by frozen waves, leaves it unsettled whether any mode is imaginary. The lowest came out at 3i cm⁻¹ at Γ."]}, "run_times": {"this_property": ["Drawing of randomly displaced supercells: 1 s on 4 vCPUs (AMD EPYC).", "r²SCAN+rVV10 single point, 26 runs: from 15 s to 21 s (both of those: 33 atoms, 12 k-points) on 4 vCPUs (AMD EPYC), summing to 7.7 min.", "r²SCAN+rVV10 single point, 70 runs: from 6 s (55 atoms, 6 k-points) to 14 s (55 atoms, 12 k-points) on 16 vCPUs (AMD EPYC), summing to 12 min.", "r²SCAN DFPT permittivity and Born charges with their ground state (11 atoms, 5×5×5 k-mesh, further k-points of its own for the field's response): 10 s on 16 vCPUs (AMD EPYC).", "phono3py, harmonic phonons, after a fit of force constants to given forces (11 atoms, 891 q-points): 25 s on 16 vCPUs (AMD EPYC).", "phono3py, phonon Boltzmann transport by relaxation times with three-phonon scattering, after a fit of force constants to given forces (11 atoms, 891 q-points): 1.7 min on 16 vCPUs (AMD EPYC).", "Together these used 4.2 vCPU-hours."]}}